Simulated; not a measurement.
{"material": "amorphous Ta₅₇Si₃₀Al₁₃ oxide", "family": "optical oxide films and glasses", "design": {"base": "Ta", "second": "Si", "second_percent": 30, "third": "Al", "third_percent": 13, "fourth": null, "fourth_percent": 0}, "nominal_atomic_percent": {"Al": 4.04, "O": 68.94, "Si": 9.32, "Ta": 17.7}, "method": "One cell of this glass, which learned potentials quenched from the melt and DFT then relaxed. One cell's values scatter about the glass's. Springs kept the hot anions from pairing. So fast a quench leaves more disorder than a real glass has, and the composition may really crystallise or unmix. VASP then calculated the cells in r²SCAN+rVV10 at one k-point, without spin. A cell counts as relaxed if no force is over 0.15 eV/Å. A learned potential proposes how the ions follow a strain or a field, and directions in which it slides are pinned. That can leave one cell's modulus a fifth too high. The moduli are Voigt's averages, an upper bound. Neighbours are counted within 1.32 times the cation's usual distance to its three nearest anions, and their means are over the cations. The mean bond length averages each kind of bond's median. The formation energy is from the elements' crystals and molecules, whose runs had their own cutoff and k-meshes, with no correction. The electrons' responses are plain r²SCAN's. The spectrum is of independent electrons on a finer mesh, with the empty bands raised by HSE06's shift. Tauc's line is fitted where α is 30,000 to 200,000 per cm, and no gap is given where it ends well below the cells' lowest transitions. The index is at 633 nm, from ε∞ in a finite field, with that spectrum's dispersion.", "check_against_measurements": {"summary": "Against measurements on dense films and bulk glasses of oxides and oxynitrides, this method's mean error, and its root-mean-square error in a change, were: density 1% low and 5% (45 cases); Young's modulus 18% low and 21% (29 cases); index 1% high and 3% (34 cases); dielectric constant κ 3% low and 37% (76 cases); Tauc gap 13% low and 23% (31 cases, and 1 with no value). Over amorphous materials of all sorts, they were 1% high and 2% for 50 bond lengths, and 1% high and 13% for 53 coordination numbers. No formation energy or thermal conductivity was compared.", "properties": {"density": {"bar": "met", "least_change_taken_as_resolved": "12%"}, "Young's modulus": {"bar": "missed, with an error in a change of 21% (23% among films), against a bar of 11% and 64% for predicting no change", "least_change_taken_as_resolved": "26%"}, "refractive index": {"bar": "missed, with an error in a change of 4.1% among films, against a bar of 3.5% and 19% for predicting no change", "least_change_taken_as_resolved": "7%"}, "dielectric constant κ": {"bar": "missed, with an error in a change of 37% (45% among films), against a bar of 15% and 90% for predicting no change", "least_change_taken_as_resolved": "57%"}, "Tauc gap": {"bar": "missed, with an error in a change of 23%, against a bar of 9% and 39% for predicting no change", "least_change_taken_as_resolved": "26%"}, "mean bond length": {"bar": "missed, with an error in a change of 2.7% among films, against a bar of 2% and 22% for predicting no change", "least_change_taken_as_resolved": "4%"}, "mean coordination number": {"bar": "missed, with an error in a change of 13% (15% among films), against a bar of 10% and 69% for predicting no change", "least_change_taken_as_resolved": "17%"}}}, "atoms_in_the_cell": {"Al": 4, "O": 69, "Si": 9, "Ta": 18}, "density_g_per_cm3": 5.012, "youngs_modulus_gpa": 60.039, "mean_coordination": 4.677, "mean_bond_length_angstrom": 1.822, "formation_energy_ev_per_atom": -3.012, "bulk_modulus_gpa": 45.144, "shear_modulus_gpa": 23.483, "failures": [], "structure_from_the_learned_potential": {"cubic_cell_side_angstrom": 11.641, "positions_angstrom": {"Al": [[0.324, 1.575, 9.793], [9.233, 1.295, 2.842], [8.926, 3.264, 5.158], [0.859, 9.372, 5.952]], "O": [[5.366, 0.664, 6.338], [7.515, 2.326, 5.706], [4.859, 7.016, 0.901], [2.039, 10.047, 10.481], [11.043, 6.551, 0.293], [11.092, 8.416, 6.163], [6.888, 7.648, 4.109], [1.496, 6.63, 2.929], [3.919, 9.481, 7.01], [0.311, 1.455, 2.516], [4.098, 7.266, 3.584], [0.412, 10.786, 0.828], [1.201, 3.576, 6.872], [11.296, 5.441, 8.048], [5.097, 9.578, 2.348], [8.385, 2.156, 10.001], [8.693, 7.505, 10.738], [9.724, 1.173, 1.151], [10.939, 0.197, 10.201], [4.785, 5.779, 8.423], [9.057, 5.945, 1.908], [9.521, 7.003, 4.502], [0.769, 4.446, 1.432], [5.774, 9.841, 5.095], [2.088, 8.411, 5.126], [2.69, 0.161, 6.432], [6.242, 6.917, 6.636], [9.96, 11.528, 3.597], [0.62, 10.709, 4.79], [2.858, 10.48, 1.382], [9.233, 6.619, 7.075], [6.513, 9.494, 10.369], [8.359, 11.228, 11.1], [9.936, 2.363, 4.058], [2.9, 2.508, 2.17], [7.506, 1.584, 2.774], [4.768, 0.474, 1.975], [1.233, 6.005, 5.99], [9.713, 9.556, 0.564], [7.236, 8.432, 1.366], [1.577, 1.932, 4.573], [1.11, 2.024, 11.322], [2.13, 5.28, 8.532], [2.273, 6.014, 11.322], [9.683, 4.172, 11.192], [1.391, 9.677, 7.648], [6.598, 1.439, 0.11], [4.531, 4.904, 10.815], [5.455, 3.622, 1.479], [5.692, 4.252, 6.477], [1.521, 1.351, 8.563], [3.23, 7.84, 9.341], [7.318, 5.401, 11.476], [8.523, 8.861, 6.013], [10.856, 2.789, 9.285], [11.517, 1.167, 6.227], [5.14, 2.483, 3.925], [8.026, 4.57, 4.316], [4.409, 10.65, 9.217], [2.784, 4.641, 4.04], [3.58, 2.617, 5.99], [6.527, 9.686, 7.793], [6.665, 0.288, 9.301], [3.57, 11.009, 3.978], [9.804, 4.092, 6.357], [6.454, 5.904, 2.417], [1.438, 8.328, 0.776], [3.856, 6.155, 5.96], [8.922, 4.55, 8.792]], "Si": [[1.039, 5.103, 7.305], [6.006, 10.445, 9.147], [5.116, 5.743, 6.845], [9.781, 5.153, 7.531], [9.713, 7.719, 5.964], [7.536, 0.893, 10.519], [1.695, 9.885, 0.432], [9.465, 3.353, 9.772], [4.015, 10.752, 2.443]], "Ta": [[3.367, 5.98, 9.693], [1.603, 1.743, 6.757], [5.536, 7.761, 2.592], [5.978, 1.858, 1.827], [4.196, 10.877, 5.804], [2.843, 9.584, 8.78], [3.122, 2.903, 4.107], [6.698, 8.684, 6.193], [8.106, 6.191, 3.535], [1.118, 6.46, 1.088], [1.194, 2.638, 1.405], [5.676, 5.311, 0.617], [10.352, 11.333, 0.219], [9.259, 5.922, 0.062], [2.48, 6.674, 4.664], [5.69, 2.466, 5.769], [8.0, 9.084, 11.516], [11.501, 0.67, 4.336]]}}, "structure_relaxed_by_dft": {"cubic_cell_side_angstrom": 11.608, "positions_angstrom": {"Al": [[0.331, 1.537, 9.774], [9.23, 1.355, 2.817], [8.884, 3.257, 5.186], [0.865, 9.337, 5.928]], "O": [[5.337, 0.617, 6.349], [7.486, 2.282, 5.677], [4.827, 6.969, 0.886], [2.013, 10.063, 10.452], [11.035, 6.516, 0.206], [11.075, 8.38, 6.168], [6.897, 7.629, 4.082], [1.489, 6.61, 2.91], [3.909, 9.395, 6.977], [0.272, 1.489, 2.523], [4.106, 7.188, 3.585], [0.381, 10.763, 0.849], [1.182, 3.552, 6.893], [11.276, 5.456, 8.031], [5.014, 9.511, 2.329], [8.364, 2.169, 9.956], [8.66, 7.477, 10.67], [9.693, 1.23, 1.12], [10.892, 0.17, 10.16], [4.826, 5.795, 8.403], [9.076, 5.987, 1.858], [9.52, 6.952, 4.513], [0.794, 4.437, 1.418], [5.741, 9.82, 5.012], [2.098, 8.397, 5.093], [2.667, 0.125, 6.424], [6.237, 6.906, 6.578], [9.914, 11.514, 3.539], [0.592, 10.668, 4.779], [2.832, 10.526, 1.361], [9.195, 6.632, 7.099], [6.492, 9.469, 10.291], [8.31, 11.215, 11.072], [9.92, 2.358, 4.109], [2.886, 2.439, 2.181], [7.513, 1.672, 2.752], [4.822, 0.442, 1.994], [1.2, 5.966, 5.934], [9.662, 9.526, 0.572], [7.181, 8.407, 1.345], [1.554, 1.899, 4.58], [1.133, 1.974, 11.285], [2.148, 5.311, 8.473], [2.302, 5.99, 11.289], [9.701, 4.067, 11.297], [1.378, 9.631, 7.621], [6.563, 1.488, 0.097], [4.538, 4.855, 10.747], [5.358, 3.631, 1.514], [5.674, 4.239, 6.447], [1.54, 1.29, 8.56], [3.258, 7.855, 9.347], [7.321, 5.333, 11.438], [8.516, 8.862, 5.961], [10.854, 2.786, 9.285], [11.464, 1.144, 6.245], [5.125, 2.441, 3.944], [8.05, 4.533, 4.261], [4.399, 10.651, 9.142], [2.778, 4.607, 4.025], [3.559, 2.581, 6.002], [6.522, 9.699, 7.715], [6.638, 0.32, 9.254], [3.524, 11.0, 3.961], [9.65, 4.055, 6.481], [6.475, 5.885, 2.382], [1.452, 8.323, 0.772], [3.826, 6.129, 5.96], [8.968, 4.657, 8.959]], "Si": [[1.038, 5.096, 7.274], [5.998, 10.437, 9.077], [5.113, 5.735, 6.815], [9.738, 5.181, 7.595], [9.687, 7.7, 5.959], [7.5, 0.919, 10.485], [1.676, 9.885, 0.433], [9.481, 3.345, 9.833], [3.986, 10.731, 2.435]], "Ta": [[3.389, 5.982, 9.647], [1.594, 1.716, 6.755], [5.528, 7.721, 2.57], [5.957, 1.883, 1.836], [4.169, 10.804, 5.782], [2.826, 9.587, 8.763], [3.112, 2.862, 4.101], [6.684, 8.671, 6.115], [8.124, 6.169, 3.494], [1.117, 6.446, 1.053], [1.19, 2.625, 1.39], [5.657, 5.274, 0.595], [10.292, 11.312, 0.223], [9.24, 5.876, 0.004], [2.471, 6.647, 4.628], [5.662, 2.424, 5.796], [7.965, 9.049, 11.458], [11.441, 0.675, 4.34]]}}, "run_times": ["melt and quench on the learned potential PET-MAD-S 1.6 (with VASP's single points, to correct its pressure), 6 runs (100 to 103 atoms): 5,727 to 9,201 s each on 4 vCPUs (AMD EPYC).", "r²SCAN+rVV10 relaxation in VASP, 6 runs (100 to 103 atoms): 589 to 1,818 s each on 16 vCPUs (AMD EPYC, Intel Xeon).", "r²SCAN response to a field in VASP, 4 runs (100 to 103 atoms): 1,366 to 3,532 s each on 16 vCPUs (AMD EPYC, Intel Xeon).", "r²SCAN response to a field in VASP (again, by damped steps, as the Born charges had missed their sum rule), 3 runs (100 to 103 atoms): 2,712 to 4,162 s each on 16 vCPUs (AMD EPYC, Intel Xeon).", "r²SCAN+rVV10 force constants in VASP, 4 runs (100 to 103 atoms): 509 to 880 s each on 16 vCPUs (AMD EPYC, Intel Xeon).", "r²SCAN+rVV10 elastic constants in VASP, 6 runs (100 to 103 atoms): 1,128 to 1,277 s each on 16 vCPUs (AMD EPYC, Intel Xeon).", "HSE06 levels in VASP, 4 runs (100 to 103 atoms): 220 to 244 s each on 16 vCPUs (AMD EPYC, Intel Xeon).", "r²SCAN optical spectrum in VASP, 4 runs (100 to 103 atoms): 525 to 806 s each on 16 vCPUs (AMD EPYC)."]}